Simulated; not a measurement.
{"formula": "YTiIr", "space_group": "P4/nmm", "property": "Mössbauer parameters", "of": {"nucleus": "193Ir"}, "method": {"name": "r²SCAN", "program": "dft", "known_error": "These runs use's own PAW data, which differ from the ground state's."}, "notes": ["Spin–orbit coupling is left out, which can move the gradients at and beside Ir. In our tests it moved some heavy elements' by next to nothing, and Bi's in Bi₂Se₃ by over half."], "caution": "The crystal's structure or ground state is in some doubt; see the notes after the results.", "structure": {"origin_choice": 2, "cell": {"a": 4.361, "c": 6.602}, "sites": [["Y", "2c", 0.25, 0.25, 0.3577], ["Ti", "2a", 0.75, 0.25, 0], ["Ir", "2c", 0.25, 0.25, 0.7995]], "relaxed_in": "r²SCAN", "starting_structure": "a calculated one from the Alexandria database"}, "values": {"sites": {"Ir": {"isomer_shift_mm_per_s": 2.64, "quadrupole_splitting_mm_per_s": 0.69, "Vzz_1e21_V_per_m2": 4.45, "asymmetry": 0, "Vzz_axis": "along c"}}}, "ground_state": {"method": "r²SCAN", "program": "dft", "energy_above_hull_meV_per_atom": 34, "magnetic_order": "none"}, "notes_on_the_results": {"notes": ["The parameters are for atoms at rest. Velocities are for the γ ray of 73 keV. The splitting has the sign of eQVzz, for the ground level's tabulated quadrupole moment Q of +751 mb (Stone, IAEA, INDC(NDS)-0833, 2021).", "By Löwdin's projections in the DFT code, Ir's d orbitals hold 8.07 electrons, and dxy + dx²−y² − (dxz + dyz)/2 − dz² is −0.09, with z along the axis of Vzz. These counts move charge from anions to cations, so they compare only between sites with like neighbours, and to about 0.03 electron. A positive imbalance makes Vzz more positive, but uneven p orbitals, which aren't counted, often outweigh it.", "The isomer shift is against Ir metal, from the density at the nucleus by a straight line that is fitted to the measured shifts of 7 sites. So few sites make the known error itself unsure, and five of them are complex ions, which we calculated in salts of our own choice.", "The remaining notes are on the crystal's structure and ground state.", "The crystal lies 34 meV per atom above another structure of this formula, one from our own calculations in space group Pnma."]}, "run_times": {"this_property": ["r²SCAN single point with electric field gradients (6 atoms, 3,042 k-points): 88 s on 4 vCPUs (Intel Xeon).", "r²SCAN single point with electric field gradients on a coarser k-mesh as a check (6 atoms, 1,452 k-points): 12 s on 4 vCPUs (Intel Xeon).", "r²SCAN single point (6 atoms, 640 k-points): 16 s on 4 vCPUs (AMD EPYC).", "Together these used 7.7 vCPU-minutes."]}}